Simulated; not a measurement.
{"property": "formation energy and charge levels of a defect in a 2D semiconductor or insulator", "host": "monolayer WSe₂ (2H)", "formula": "WSe2", "defect": "Ta on a site of W beside O on a site of Se", "symbol": "Ta_W–O_Se", "series": ["Atoms on a site of W, beside O on a site of Se, in monolayer WSe₂, with what is put in changing", "Monolayers with Ta on the site of a cation beside O on the site of an anion, with the host changing"], "method": "Plane-wave PAW DFT in our DFT code, on a free-standing monolayer that repeats only in its plane, with no symmetry and no vibrations. r²SCAN+rVV10 made 57 rough relaxations in a cell of 48 sites at one k-point, from different sites, remade bonds, random moves and net spins, and from the lowest neutral shapes among 120 relaxations in the learned potential PET-MAD and in another. r²SCAN+rVV10 relaxed the lowest few at each charge in the main cell of 108 sites at Γ, and HSE06, which has no dispersion here, relaxed the lowest few of those, and each charge's shape at the next. r²SCAN+rVV10 also tried HSE06's lowest. rev-vdW-DF2 relaxed only r²SCAN+rVV10's lowest, or failing that HSE06's. Each of these three functionals has its own lattice, which is held. Forces were brought under 0.025 eV/Å. The charges from −2 to +2 were tried. The screened hybrid is a single point on HSE06's structure. It is r²SCAN with a share of exact exchange that follows the sheet's calculated screening, from 6% at short range to 100% at long range. Spin–orbit coupling is only in the values that name it, which are single points with any moment along the normal. Each listed charge's lowest state in the main cell was tested by our DFT code's search for lower electronic states. A charged cell is corrected to a lone defect by our own form of the dielectric-slab correction (after Komsa and others, Phys. Rev. X 4, 031044), with r²SCAN+rVV10's static polarisabilities and the far atoms' potentials.", "lab_check_and_known_error": "This kind missed its lab check for levels, sites and ionisation energies, and passed it for the type of doping. The levels were measured by tunnelling in Mo and W dichalcogenides on substrates, while these sheets are free, and are themselves uncertain by 0.1 to 0.35 eV. With spin–orbit shifts added, HSE06's one-electron levels missed 21 measured depths by 0.30 eV on average (14% of the gap, against a mark of 10%), mostly by being shallower, and ordered 87% of clearly different pairs rightly. Its charge transition levels missed 12 by 0.29 eV (15%), the screened hybrid's by 0.27 (14%), and both ordered only 55% rightly. HSE06 had the measured type of doping in 24 of 26 cases, and the site, shape or spin in 10 of 14, some of them measured on thicker crystals, and two hosts' ionisation energies missed by 3% on average. Before doubtful measurements were set aside those were 25 of 29, 10 of 15 and, for three hosts, 6%. No formation energy was checked against a measurement. In r²SCAN+rVV10, and mostly in Mo and W dichalcogenides, a cell about twice as large moved formation energies and levels by 0.02 eV on average (under 1% of the mean energy or gap), though a shallow carrier's can move by 0.2. In that functional VASP repeated 49 formation energies to 0.02 eV on average (0.7% of their mean size), and 99 levels to under 0.01 eV (0.3% of the gap). In 59 cases from across this kind, a search with three times the starts found an HSE06 state that was over 0.1 eV lower (4% of a typical gap) at 10 of 195 charges, by up to 0.85 eV, though at none in a Mo or W dichalcogenide.", "definitions": "A defect counts as named while its guests stay near their sites and no other atom leaves its own by most of a bond. Other defects of the same atoms, such as swaps, weren't searched in full. Charge transition levels are thermodynamic, between the lowest shapes and spins found at each charge, and include the weakly screened energy of charging a sheet in vacuum. Of the band gaps, only the screened hybrid's and G₀W₀'s have that energy too, so a level just beyond another method's edge (a negative depth) can be inside a free sheet's gap. The screened hybrid's depths can be a few tenths of an eV too large, as its gap is mostly wider than G₀W₀'s and lacks spin–orbit coupling. A substrate or a dielectric would narrow the gap, and make donors and acceptors shallower. A carrier spreads over the cell if its mean weight on the outer half of the atoms is over 60% of that on all. A charge that is only such a carrier isn't counted, and a method that doesn't hold a charge has no value for its levels. A defect that is positive at mid-gap acts as a donor, and one that is negative as an acceptor, while a neutral one may still be a deep trap. There two charges are given where a level lies within 0.1 eV, and a neutral defect's spread carrier counts as given up. The screening length is 2π times the in-plane polarisability. One-electron levels are Kohn–Sham eigenvalues above that method's valence band, aligned by the far atoms with no charge correction. They're among the ten bands on either side of the last filled one, less those that spread over the cell. Without spin or spin–orbit coupling each holds two electrons. HSE06's solid reservoirs have r²SCAN+rVV10's cells, which are scaled to its own minimum unless they hold layers, chains or molecules. In a limit that is rich in one of the host's elements, the monolayer sets the other's, and no further compound is considered. A method in which the monolayer is unstable against its elements has no such limits. Heights count from the bent sheet, and nearest atoms are in Å from the defect's middle, with z along the normal. Moments are Hirshfeld's. A small v is a vacancy.", "notes": ["At the charge +2, r²SCAN+rVV10 didn't hold a further hole at the defect.", "At the charge -2, r²SCAN+rVV10 didn't hold a further electron at the defect."], "host_values": {"lattice_constants_Å": {"HSE06": [3.287], "r²SCAN+rVV10": [3.299], "rev-vdW-DF2": [3.304]}, "bonds_in_HSE06_Å": {"W–Se": [2.52]}, "band_gap_eV": {"HSE06": 2.08, "screened hybrid": 2.58, "r²SCAN+rVV10": 1.7, "rev-vdW-DF2": 1.6, "r²SCAN+rVV10 with spin–orbit coupling": 1.41, "G₀W₀ from r²SCAN, on HSE06's structure": 2.35}, "valence_band_from_the_vacuum_eV": {"HSE06": -5.47, "screened hybrid": -5.77, "r²SCAN+rVV10": -5.34, "rev-vdW-DF2": -5.31, "r²SCAN+rVV10 with spin–orbit coupling": -5.09}, "static_screening_length_in_r²SCAN+rVV10_Å": 44.1, "formation_energy_eV_per_formula_unit": {"HSE06": -1.94, "r²SCAN+rVV10": -1.62, "rev-vdW-DF2": -1.48}}, "formation_energy_when_neutral_eV": {"from bcc Ta, O₂ gas, bcc W and solid Se (P3_121)": {"HSE06": -2.38, "r²SCAN+rVV10": -2.78, "rev-vdW-DF2": -2.67}, "on the two limits": "They are lower bounds, since a guest's own compounds with the host's elements may form first, which can raise them by several eV.", "W-rich, with Ta from bcc Ta and O from O₂ gas": {"HSE06": -3.36, "r²SCAN+rVV10": -3.59, "rev-vdW-DF2": -3.41}, "Se-rich, with Ta from bcc Ta and O from O₂ gas": {"HSE06": -4.33, "r²SCAN+rVV10": -4.4, "rev-vdW-DF2": -4.15}}, "energy_to_part_it_into_its_two_neutral_defects_eV": {"HSE06": 0.32, "r²SCAN+rVV10": 0.27, "rev-vdW-DF2": 0.22}, "charge_with_the_Fermi_level_at_mid_gap": {"HSE06": "-1", "screened hybrid": "-1", "r²SCAN+rVV10": "-1", "rev-vdW-DF2": "-1"}, "charges_stable_within_the_gap": {"HSE06": [0, -1], "screened hybrid": [0, -1]}, "charge_transition_levels": [{"transition": "(+1/0)", "caution": "Some of these results are doubtful; see the notes after them.", "from_the_vacuum_eV": {"HSE06": -5.77, "screened hybrid": -5.77, "r²SCAN+rVV10": -5.64}, "above_the_valence_band_eV": {"HSE06": -0.3, "screened hybrid": 0.0, "r²SCAN+rVV10": -0.29}, "below_the_conduction_band_eV": {"HSE06": 2.38, "screened hybrid": 2.58, "r²SCAN+rVV10": 1.99}, "notes_on_the_results": {"caution": ["The defect overlaps its images, so this value depends on the cell's size. In r²SCAN+rVV10 it moves by -0.16 eV from Γ to the zone's boundary. At the charge +1 the carrier is lower when spread over the cell in HSE06, where a higher state that holds it is counted."]}}, {"transition": "(0/-1)", "caution": "Some of these results are doubtful; see the notes after them.", "from_the_vacuum_eV": {"HSE06": -4.88, "screened hybrid": -4.88, "r²SCAN+rVV10": -4.85, "rev-vdW-DF2": -4.88, "r²SCAN+rVV10 with spin–orbit coupling": -4.73}, "above_the_valence_band_eV": {"HSE06": 0.6, "screened hybrid": 0.89, "r²SCAN+rVV10": 0.49, "rev-vdW-DF2": 0.43, "r²SCAN+rVV10 with spin–orbit coupling": 0.36}, "below_the_conduction_band_eV": {"HSE06": 1.48, "screened hybrid": 1.69, "r²SCAN+rVV10": 1.21, "rev-vdW-DF2": 1.17, "r²SCAN+rVV10 with spin–orbit coupling": 1.05}, "notes_on_the_results": {"caution": ["In r²SCAN+rVV10 with spin–orbit coupling a carrier spreads over the cell, unlike in HSE06."]}}], "agreement_of_the_methods": "HSE06, r²SCAN+rVV10 and rev-vdW-DF2 agree on the sign of the formation energy from the elements, and span 0.40 eV, or 14% of the largest. HSE06, screened hybrid, r²SCAN+rVV10 and rev-vdW-DF2 agree on its charge at mid-gap. From the vacuum, the 3 functionals' (+1/0) levels span 0.13 eV, or 6% of HSE06's gap. From the vacuum, the 4 functionals' (0/-1) levels span 0.03 eV, or 1% of HSE06's gap.", "states": [{"charge": 1, "method": "HSE06", "net_spin_μB": 0, "structure": "One Ta lies 0.21 Å sideways from a site of W, with 1 O at 2.00 Å, 5 Se at 2.56 and 2.60 (×4) Å and 6 W at 3.05 (×2), 3.29 (×2) and 3.54 (×2) Å. One O lies 0.68 Å inwards and 0.06 Å sideways from a site of Se, with 1 Ta at 2.00 Å and 2 W at 2.07 Å. The two sites are 2.52 Å apart. The Ta and the O are 1.99 Å apart.", "Bader_charges_e": ["Ta +1.85", "O -1.20"], "one_electron_levels_in_the_gap_eV": {"HSE06": ["0.26: empty, 60% on W, 32% on Se, 7% on Ta"]}, "charge_correction_eV": 0.71, "nearest_atoms": ["Ta 0.00 -0.87 -0.06", "O 0.00 0.87 0.90", "W -1.57 1.74 -0.14", "W 1.57 1.73 -0.14", "Se 1.64 -2.00 1.61", "Se -1.64 -2.00 1.60", "Se 1.66 -2.06 -1.68", "Se -1.66 -2.06 -1.68", "Se 0.00 0.85 -1.95", "Se 3.19 0.85 1.60", "Se -3.19 0.85 1.60", "Se 1.60 3.60 1.58", "Se -1.60 3.60 1.58", "W 3.29 -1.05 -0.05", "W -3.29 -1.05 -0.05", "W 1.72 -3.97 -0.01", "W -1.72 -3.97 -0.01", "W 0.00 4.61 -0.07"]}, {"charge": 0, "method": "HSE06", "net_spin_μB": 1, "structure": "One Ta lies 0.18 Å sideways from a site of W, with 1 O at 2.02 Å, 5 Se at 2.57 and 2.59 (×4) Å and 6 W at 3.07 (×2), 3.29 (×2) and 3.49 (×2) Å. One O lies 0.69 Å inwards and 0.05 Å sideways from a site of Se, with 1 Ta at 2.02 Å and 2 W at 2.07 Å. The two sites are 2.52 Å apart. The Ta and the O are 2.01 Å apart.", "largest_moments_μB": ["W 0.29", "W 0.29", "Ta 0.12"], "Bader_charges_e": ["Ta +1.84", "O -1.20"], "one_electron_levels_in_the_gap_eV": {"HSE06": ["0.53: down, empty, 55% on W, 32% on Se, 11% on Ta"], "r²SCAN+rVV10 with spin–orbit coupling": []}, "nearest_atoms": ["Ta 0.00 -0.88 -0.08", "O 0.00 0.88 0.90", "W -1.56 1.76 -0.14", "W 1.56 1.76 -0.14", "Se 1.63 -1.97 1.61", "Se -1.63 -1.97 1.61", "Se 1.66 -2.04 -1.70", "Se -1.66 -2.04 -1.70", "Se 0.00 0.88 -1.95", "Se 3.19 0.86 1.60", "Se -3.19 0.86 1.60", "Se -1.60 3.61 1.59", "Se 1.60 3.61 1.59", "W 3.29 -1.04 -0.05", "W -3.29 -1.04 -0.05", "W 1.69 -3.93 -0.01", "W -1.69 -3.93 -0.01", "W 0.00 4.62 -0.07"]}, {"charge": -1, "method": "HSE06", "net_spin_μB": 0, "structure": "One Ta lies 0.12 Å sideways from a site of W, with 1 O at 2.07 Å, 5 Se at 2.56 (×2) and 2.58 (×3) Å and 6 W at 3.11 (×2), 3.28 (×2) and 3.39 (×2) Å. One O lies 0.69 Å inwards from a site of Se, with 2 W at 2.06 Å and 1 Ta at 2.07 Å. The two sites are 2.52 Å apart. The Ta and the O are 2.08 Å apart.", "Bader_charges_e": ["Ta +1.81", "O -1.20"], "one_electron_levels_in_the_gap_eV": {"HSE06": [], "r²SCAN+rVV10 with spin–orbit coupling": []}, "charge_correction_eV": 0.76, "nearest_atoms": ["Ta 0.00 -0.91 -0.11", "O 0.00 0.91 0.89", "W -1.55 1.79 -0.13", "W 1.55 1.79 -0.13", "Se 1.62 -1.92 1.62", "Se -1.62 -1.92 1.62", "Se 1.66 -2.00 -1.73", "Se -1.66 -2.00 -1.73", "Se 0.00 0.90 -1.95", "Se 3.19 0.88 1.58", "Se -3.19 0.88 1.59", "Se -1.60 3.64 1.59", "Se 1.60 3.64 1.59", "W 3.28 -1.01 -0.06", "W 1.64 -3.87 -0.02", "W -1.64 -3.87 -0.02", "W -3.28 -1.01 -0.06", "W 0.00 4.65 -0.07"]}], "run_times": ["r²SCAN+rVV10 single point in our DFT code (48 atoms): 18 s on 4 vCPUs (AMD EPYC).", "r²SCAN+rVV10 rough relaxations of the search, up to eight in turn, in our DFT code, 14 runs (48 atoms): 73 to 2,072 s each on 4 vCPUs (AMD EPYC, Intel Xeon).", "relaxations with a learned potential, and not DFT (48 atoms): 4 s on one shared H100.", "relaxations with the learned potential PET-MAD, and not DFT (48 atoms): 81 s on 16 vCPUs (AMD EPYC).", "r²SCAN+rVV10 single point in our DFT code, 5 runs (108 atoms): 44 to 353 s each on 16 vCPUs (AMD EPYC, Intel Xeon).", "r²SCAN+rVV10 relaxation in our DFT code, 6 runs (108 atoms): 91 to 2,373 s each on 16 vCPUs (AMD EPYC, Intel Xeon).", "HSE06 single point in our DFT code (108 atoms): 17 s on one H200.", "HSE06 relaxation in our DFT code, 4 runs (108 atoms): 15 to 37 s each on one H100.", "HSE06 search for a lower electronic state in our DFT code, 3 runs (108 atoms): 57 to 141 s each on one H100.", "r²SCAN+rVV10 search for a lower electronic state in our DFT code, 3 runs (108 atoms): 480 to 1,021 s each on 16 vCPUs (AMD EPYC, Intel Xeon).", "screened hybrid single point in our DFT code (108 atoms): 36 s on one H200.", "screened hybrid single point with a search for a lower electronic state in our DFT code, 3 runs (108 atoms): 60 to 140 s each on one H100.", "rev-vdW-DF2 single point in our DFT code (108 atoms): 42 s on 16 vCPUs (AMD EPYC).", "rev-vdW-DF2 relaxation with a search for a lower electronic state in our DFT code, 3 runs (108 atoms): 367 to 583 s each on 16 vCPUs (Intel Xeon).", "r²SCAN+rVV10 spin–orbit single point in our DFT code (108 atoms): 15 s on one H200.", "r²SCAN+rVV10 spin–orbit single point with a search for a lower electronic state in our DFT code, 3 runs (108 atoms): 26 to 65 s each on one H100."]}